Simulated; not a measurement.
{"formula": "NbSbO4", "space_group": "Pna2_1", "property": "point defect", "of": {"defect": "interstitial O"}, "method": {"name": "HSE06 supercell at one k-point, with the atoms held where r²SCAN left them after a search in PBEsol, and corrected for its size", "program": "VASP 6.6.1, with our DFT code for the band gap and the permittivities, and pydefect 0.10.1 for the correction"}, "notes": ["Charges from +2 to −2 were calculated, in a supercell of 96 atoms whose images lie 11.1 Å apart. There, at one mean-value k-point, away from Γ, VASP relaxed 16 defect structures with PBEsol, and then, with r²SCAN, the best at each charge that the defect held. A relaxation stops, often at its first step in the second functional, once it is predicted to gain under 4 meV more in the first or 8 meV in the second, and that gain is counted. One that runs out of steps may have up to 50 meV left. The size correction (after Kumagai and Oba) uses a static permittivity of 28 to 127 by axis.", "Only its likeliest places were calculated, so a lower one may have been missed. Only the nearest neighbours are listed, so longer bonds may be left out.", "In such a compound of Nb, HSE06's gap may be too wide as well as too narrow, and the levels' depths err with it.", "The remaining notes are on the crystal's structure and ground state.", "The gap in r²SCAN is typically 20 to 30% too narrow, by our tests."], "caution": "Some of these results are doubtful; see the notes after them.", "values": {"host_band_gap_eV": 3.73, "stable_charges": null, "transition_levels": [{"charges": "+2/0", "above_valence_band_eV": null, "below_conduction_band_eV": null}, {"charges": "0/-2", "above_valence_band_eV": null, "below_conduction_band_eV": null}]}, "structure": {"cell": {"a": 5.567, "b": 4.93, "c": 11.915}, "sites": [["Nb", "4a", 0.1066, 0.014, 0], ["Sb", "4a", 0.0405, 0.4521, 0.253], ["O", "4a", 0.0768, 0.7025, 0.4361], ["O", "4a", 0.138, 0.2188, 0.5373], ["O", "4a", 0.1474, 0.8343, 0.8359], ["O", "4a", 0.1729, 0.1667, 0.1462]], "relaxed_in": "r²SCAN", "starting_structure": "a measured one from the Crystallography Open Database"}, "ground_state": {"method": "r²SCAN", "program": "our DFT code", "energy_above_hull_meV_per_atom": 0, "magnetic_order": "none"}, "notes_on_the_results": {"notes": ["VASP then ran HSE06 on four of the defect's structures and on the perfect cell, with the atoms held. Those are the states that were stable in r²SCAN or might become so, and the hybrid hasn't tested any other charge. The valence-band top is the perfect cell's highest level, moved by r²SCAN's step from its k-point to the true top, and the gap of 3.7 eV is HSE06's by our DFT code. These values leave out spin–orbit coupling, which narrows the ground state's gap by 0.02 eV.", "As the Fermi level rises through the gap, the defect's charge seems to go from +2 to 0, then −2. (+2/0) isn't settled, and came out 1.06 eV above the valence-band top and 2.67 eV below the conduction-band bottom. It takes more than one electron at once (negative U), and there the charge +1 lies 0.33 eV higher. (0/−2) isn't settled: at a charge of −1, the search for a trapped hole found only one that has at most a quarter of its orbital on any one atom, and whose depth this method can't give. Such a carrier can still be a small polaron that one atom shares with its neighbours. By r²SCAN or r²SCAN+rVV10, with the self-interaction taken out, most that we examined had over two thirds of their orbital on seven atoms. Whatever that state's energy, the charges 0 and −2 cross 1.91 eV above the valence-band top and 1.81 eV below the conduction-band bottom. The charge of 0 may not be stable at all, since the state at a charge of −1 may lie lower.", "Counting from the valence-band top, the study from r²SCAN's energies, in the same gap, has (+2/0) at 0.90 eV; (0/−2) unsettled at 1.95 eV.", "At a charge of −2, it has 2 Sb at 1.93 Å. At a charge of 0, it has 1 Sb at 1.85 Å. At a charge of +2, it has 1 O at 1.47 Å.", "At a charge of +2, HSE06 leaves a force of 1.2 eV/Å, net of any in the perfect cell, on an atom, so that state might gain up to some tenths of an eV by relaxing."], "on_the_method": {"known_error": "This sort of defect wasn't checked systematically, but donors' levels deeper than 0.1 eV were 0.3 eV from measured ones on average, and anion vacancies' 0.5 eV."}}, "run_times": {"this_property": ["Our DFT code, r²SCAN single point (24 atoms, 24 k-points): 15 s on 4 vCPUs (AMD EPYC).", "Our DFT code, HSE06 single point (24 atoms, 24 k-points): 84 s on 16 vCPUs (AMD EPYC).", "Our DFT code, HSE06 single point with band energies (24 atoms, 24 k-points, bands at 1 k-point): 95 s on 16 vCPUs (AMD EPYC).", "Our DFT code, r²SCAN single point with band energies (24 atoms, 64 k-points, bands at 4 k-points): 27 s on 4 vCPUs (AMD EPYC).", "Our DFT code, r²SCAN DFPT Γ-point phonons, permittivity and Born charges with their ground state (24 atoms, 24 k-points, further k-points of its own for the field's response): 3.2 min on 16 vCPUs (Intel Xeon).", "Our DFT code, r²SCAN DFPT Γ-point phonons with their ground state (24 atoms, 120 k-points): 7.3 min on 16 vCPUs (Intel Xeon).", "pydefect, finite-size charge corrections, 26 runs: 2 to 8 s each on 4 vCPUs (AMD EPYC), summing to 79 s.", "Its runs, timed or not, include those on the perfect crystal, and the semilocal search for the defect's structures."]}}